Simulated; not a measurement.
{"formula": "Fe2Co", "space_group": "C2/m", "property": "magnetic ground state among collinear orders", "method": {"name": "r²SCAN", "program": "dft", "known_error": "On metals of V to Ni other than oxides and halides in our tests, it told rightly whether a magnet has a net moment or is an antiferromagnet in 82 of 96, made strong magnets' net moments 14% too large on average, and gave moments to 13 of 22 that have no magnetic order. Its competing phases and elements may have used any of our builds. Put on one zero, their energies agreed within 0.13 meV per atom in nine of ten, but about one magnetic run in fifty ended in another state."}, "notes": ["The moments are spins alone, and a site's is that within a sphere whose radius is about 0.4 of its atom's shortest bond.", "A label such as Fe1 counts that element's sites, in the structure's order.", "Moments that are too large can reverse the polarisation's sign, as they do in iron.", "r²SCAN puts the magnetic metals Cr, Fe and Co too low in energy beside many of their compounds, so one that has been made can seem unstable, most of all where that element is among its competing phases.", "In our tests r²SCAN made most magnetic metals' net moments too large, a few by over half. A weak moment can be several times too large, and even a large one may not be real."], "caution": "Some of these results are doubtful; see the notes after them.", "values": {"magnetic_order": "ferromagnetic", "kind_of_order_is_decided_in_this_method": true, "net_moment_μB_per_formula_unit": 7.31, "magnetisation_T": 2.48, "site_moments_μB": {"Fe1": 2.93, "Fe2": 2.88, "Fe3": 2.82, "Co": 1.99}, "spin_polarisation_at_fermi_level_percent": -24, "list_of_orders": [{"order": "parallel spins", "energy_meV_per_magnetic_atom": 0}, {"order": "spins opposed in none of the Co–Fe3 pairs at 2.44 Å, none of the Fe3–Fe3 pairs at 2.45 Å, none of the Co–Fe1 pairs at 2.46 Å and all of the Co–Fe2 pairs at 2.46 Å", "energy_meV_per_magnetic_atom": 279}, {"order": "spins opposed in none of the Co–Fe3 pairs at 2.44 Å, none of the Fe3–Fe3 pairs at 2.45 Å, all of the Co–Fe1 pairs at 2.46 Å and none of the Co–Fe2 pairs at 2.46 Å", "energy_meV_per_magnetic_atom": 288}, {"order": "spins opposed in all of the Co–Fe3 pairs at 2.44 Å, all of the Fe3–Fe3 pairs at 2.45 Å, none of the Co–Fe1 pairs at 2.46 Å and none of the Co–Fe2 pairs at 2.46 Å (1.6 μB on Co)", "energy_meV_per_magnetic_atom": 297}, {"order": "Co opposed to Fe (spins opposed in all of the Co–Fe3 pairs at 2.44 Å, none of the Fe3–Fe3 pairs at 2.45 Å, all of the Co–Fe1 pairs at 2.46 Å and all of the Co–Fe2 pairs at 2.46 Å) (1.3 μB on Co)", "energy_meV_per_magnetic_atom": 425}]}, "measured": ["Measured on Fe2Co (phase not stated): saturation magnetisation 2.43 T (298 K, saturation induction, approximate composition)."], "structure": {"cell": {"a": 8.999, "b": 2.838, "c": 5.688, "beta": 108.7}, "sites": [["Fe", "2a", 0, 0, 0], ["Fe", "2c", 0, 0, 0.5], ["Fe", "4i", 0.3297, 0, 0.1693], ["Co", "4i", 0.334, 0, 0.6657]], "relaxed_in": "r²SCAN", "starting_structure": "a calculated one from the Alexandria database"}, "ground_state": {"method": "r²SCAN", "program": "dft", "energy_above_hull_meV_per_atom": 34}, "notes_on_the_results": {"notes": ["By their coarse meshes of k-points, the list's energies can be several meV off.", "The polarisation is averaged over about 0.1 eV, and is negative since it favours the minority spin.", "Another structure of this formula, one from Alexandria in space group Cmmm, lies 32 meV per atom below the crystal.", "This is the lowest state found from 26 collinear starts. The list's distances and energies, per Fe or Co atom, are from rougher runs with fewer k-points, on the structure relaxed from parallel spins. With the two compared states relaxed and with the full k-points, the best other state lies 268 meV per Fe or Co atom higher. The list leaves out further states, from +372 up."]}}